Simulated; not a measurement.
{"formula": "K2TaCl6", "space_group": "Fm-3m", "property": "Raman spectrum", "method": {"name": "harmonic modes at Γ, from force constants by displacements in r²SCAN+rVV10", "program": "The DFT code, with our own scripts for the modes and their symmetries", "known_error": "In our tests on 11 magnets with a gap, ten of them with a U, half of 62 measured Raman lines were met within 1.2%, and nine in ten within 3.8%; none of those crystals had an imaginary mode at Γ."}, "notes": ["Only a few kinds of bond are examined in naming a mode's motion, so it may also stretch others.", "The magnetic order has less symmetry than the atoms, and the modes are averaged over its domains, so any splitting that it causes is left out.", "Scattering by magnons is left out.", "The values leave out spin–orbit coupling.", "The remaining notes are on the crystal's structure and ground state.", "A real form can lie above another if it is made at high pressure or temperature. DFT can also misrank two forms, as r²SCAN puts rutile above anatase, and hcp Co above bcc.", "Without a U, the gap in r²SCAN+rVV10 of a compound with moments on an open d shell can be several times too narrow.", "The magnetic orders were compared without spin–orbit coupling, which is strong on Ta, and can change which is lowest.", "r²SCAN+rVV10 can choose the wrong magnetic order, or give one to a crystal that really has none."], "caution": "Some of these results are doubtful; see the notes after them.", "structure": {"cell": {"a": 9.799}, "sites": [["K", "8c", 0.25, 0.25, 0.25], ["Ta", "4a", 0, 0, 0], ["Cl", "24e", 0.2454, 0, 0]], "relaxed_in": "r²SCAN+rVV10", "starting_structure": "a measured one from the Crystallography Open Database"}, "values": {"lines_allowed_by_symmetry": 4, "strongest_line_cm-1": null, "strongest_line_percent_of_area": null, "strongest_line_efficiency_1e-9_per_cm_per_sr": null, "total_efficiency_1e-9_per_cm_per_sr": null, "lines": [{"frequency_cm-1": 72, "symmetry": "T2g", "kinetic_energy_and_motion": "K 100%"}, {"frequency_cm-1": 173, "symmetry": "T2g", "kinetic_energy_and_motion": "Cl 100%; bends TaCl₆ groups"}, {"frequency_cm-1": 261, "symmetry": "Eg", "kinetic_energy_and_motion": "Cl 100%; stretches Ta–Cl antisymmetrically"}, {"frequency_cm-1": 356, "symmetry": "A1g", "kinetic_energy_and_motion": "Cl 100%; stretches Ta–Cl symmetrically"}], "optical_modes_by_where_symmetry_allows_them": {"Raman": "A1g + Eg + 2T2g", "infrared": "3T1u", "neither Raman nor infrared": "T1g + T2u"}}, "ground_state": {"method": "r²SCAN+rVV10", "program": "dft", "energy_above_hull_meV_per_atom": 7, "magnetic_order": "ferromagnetic"}, "notes_on_the_results": {"notes": ["The lines' areas aren't calculated. The DFT code gives a magnet's only in a GGA, and in PBEsol without a U this one has no gap, or almost none.", "An imaginary frequency means that in r²SCAN+rVV10 the crystal would distort along that vibration. Moving the atoms along the vibration at 35i cm⁻¹ would lower the space group to I4/m, R-3 or C2/m, or further, depending on how its components are combined.", "An imaginary mode, T1g at 35i cm⁻¹, isn't Raman-active, and so isn't among the lines.", "Its harmonic spectrum, by frozen waves, has a mode of 512i cm⁻¹ at X. Harmonic force constants are symmetric, but those from this crystal's frozen waves depart from that by up to 1.3 eV/Å², where under 0.01 is usual. So the waves' forces are unsound, perhaps because the electrons didn't keep one state as the atoms moved, and they don't show whether the crystal would distort. The same may have spoilt the numbers here. In a magnet with a gap, an imaginary mode of over half the spectrum's highest frequency may mean that the electrons' calculated state is itself unstable, or nearly so, to another order of charges or orbitals. Its size may then be far off, and it needn't show that the real crystal distorts.", "The remaining notes are on the crystal's structure and ground state.", "Its volume ends 6% smaller than in the measured structure from which it began, which is beyond the usual error.", "Another structure of this formula, one built by analogy with a form of K₂NbCl₆, in space group P4/mnc, lies 6 meV per atom below the crystal.", "A distortion to a lower symmetry strains the crystal by up to 1.4% and shifts atoms by up to 0.01 Å, which is averaged out in the structure that is given."]}, "run_times": {"this_property": ["r²SCAN+rVV10 finite-difference Γ-point phonons with their ground state, 2 runs (9 atoms, spin-polarised): 4.5 min (243 k-points) and 8.0 min (9×9×9 k-mesh) on 16 vCPUs (Intel Xeon).", "PBEsol single point (9 atoms, 50 k-points, spin-polarised): 10 s on 4 vCPUs (Intel Xeon).", "Together these used 3.3 vCPU-hours."]}}